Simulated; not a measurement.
{"step": "CHC(O)O* + O* → CC(O)O* + OH*", "face": "Ir(100)", "about": "Part of a network of reactions for the thermal atomic layer deposition of Ir on itself. The slab was cut from the crystal at rev-vdW-DF2's lattice (a = 3.859 Å), and is 7.7 Å thick, with its lowest 60% of atoms held. In rev-vdW-DF2 its surface energy is 22% above that of the lowest face that was tried, (111). In rev-vdW-DF2's tests of this slab with Cl, CO and an adatom, a finer k-mesh than the energies' moved an energy of adsorption by up to 0.009 eV (0.5%), a wider cell (where the site was the same) by 0.02 eV (0.9%), and more held layers by 0.06 eV (3.3%), where the percentages are of those energies' mean size. This face is as it was cut. A real clean Ir(100) takes on a denser, nearly hexagonal top layer, which many adsorbates undo, and which wasn't calculated.", "method": "Plane-wave PAW DFT in our DFT code. rev-vdW-DF2 made the structures and vibrations, from starts that learned potentials proposed, and r²SCAN+rVV10, optB88-vdW and RPBE are single points on those structures. optB88-vdW is close kin to rev-vdW-DF2, so their agreement shows little, and RPBE has no dispersion, so it binds large fragments too weakly. A star marks what is adsorbed. Each fragment is alone in its cell on a clean face, where a film that grows is crowded and rough. Energies are electronic, with no zero-point energy unless they say so. The slab is Ir80, with its lowest 48 atoms held, in a cell of 1.19 nm² by 25 Å, with a dipole correction. Its k-mesh is 2×2 shifted for structures and 3×3 shifted for energies, which are extrapolated from a Gaussian smearing of 0.2 eV. Each energy had a search for lower electronic states. rev-vdW-DF2's also tested for a magnet, and the other methods have spin only where it found one. Wavenumbers are with the slab held still, so by the reduced mass the stretch of a bond to one of its atoms is too low, by up to about half where that atom is much the lighter. Reactants and products are each at their lowest found, and apart, from runs that aren't among those timed here. Atoms count as bonded within 1.22 times the sum of their covalent radii plus 0.1 Å, and hollows of different stacking aren't told apart.", "search": "The learned potential PET-MAD began 18 scans and 40 guesses with the bonds half made, and refined the lowest, which it also tried at 24 other places. Another learned potential climbed from 32 copies of the lowest tops. DFT tried 1 of the lowest paths, and a lower one may exist. Moves between sites and conformers are taken to be faster than the step. One calculator jumped between all these structures, which is the likely cause of any warning on its trajectory's energy.", "known_errors": ["Against 15 barriers of small molecules on Ru, Rh, Ir and NiAl, derived from measurements (three are those of functionals that match molecular beams, one of them RPBE), the mean absolute error was 0.41 eV (46% of the mean size) in rev-vdW-DF2, 0.50 (55%) in r²SCAN+rVV10, 0.35 (39%) in optB88-vdW and 0.16 (18%) in RPBE. On average rev-vdW-DF2 put the 7 from the gas 0.56 eV (77%) too low, the 5 splittings on the surface 0.29 eV (31%) too low and the 3 recombinations 0.28 eV (22%) too high. In rev-vdW-DF2, 29 differences between them of over 0.2 eV (0.87 on average) were 58% off, and 86% had the right sign. So rev-vdW-DF2 missed our pass mark (0.2 eV and 25%, with differences under 50% off and 85% right in sign). RPBE met it. Trends between faces are barely tested. No measured case had a halogen, a precursor or a large ligand, or was on Mo or a silicide.", "A random 162 steps were searched again on PET-MAD alone, about three times as hard and from another seed. In rev-vdW-DF2 its top was over 0.1 eV lower (about 14% of a typical barrier) in 24, and that much higher in 11. Only 10 of the lower ones were converged saddles that lead to the products, and those were at most 0.5 eV lower.", "As a test of the program alone, VASP made r²SCAN+rVV10 single points on the same structures for 1099 steps of smaller fragments without spin. Its barriers differed from our DFT code's by a mean 0.004 eV (0.6% of their mean size), and by at most 0.03."], "outcome": "The top is a saddle that was converged on DFT's forces, with a negative curvature along its mode. DFT relaxations from its two sides gave the structures before and after it. Those could stop at 0.05 eV/Å, so either may be a shelf and no true minimum.", "top_above_the_reactants_eV": {"rev-vdW-DF2": 0.73, "r²SCAN+rVV10": 0.77, "optB88-vdW": 0.79, "RPBE": 0.81, "range": "0.08 eV, 10% of their mean size (0.06 eV without RPBE)"}, "reaction_energy_eV": {"rev-vdW-DF2": 0.2, "r²SCAN+rVV10": 0.21, "optB88-vdW": 0.29, "RPBE": 0.06, "range": "0.23 eV, 121% of their mean size (0.09 eV without RPBE)", "signs": "agree"}, "rates": {"about": "By transition-state theory, at kT/h over the highest in free energy of the top and the two sides, with no tunnelling, diffusion or count of equivalent paths. Where two fragments meet, a constant is per site, and is to be multiplied by both coverages. The adsorbate's atoms vibrate harmonically on a rigid slab, with imaginary modes and those under 50 cm⁻¹ raised to that, which understates the entropy of what is loosely bound.", "°C": [200, 300, 400], "forward": {"rev-vdW-DF2_zero_point_change_to_the_top_eV": -0.15, "rev-vdW-DF2_prefactor_over_the_top_at_300_°C_per_s": "4.8e+12", "log10_rate_constant_per_s": {"rev-vdW-DF2": [6.4, 7.6, 8.4], "r²SCAN+rVV10": [6.0, 7.2, 8.0], "optB88-vdW": [5.8, 7.0, 7.9], "RPBE": [5.5, 6.8, 7.7], "range": [0.9, 0.8, 0.7], "range_without_RPBE": [0.6, 0.6, 0.5]}}, "backward": {"rev-vdW-DF2_zero_point_change_to_the_top_eV": -0.13, "rev-vdW-DF2_prefactor_over_the_top_at_300_°C_per_s": "1.9e+12", "log10_rate_constant_per_s": {"rev-vdW-DF2": [8.1, 8.8, 9.3], "r²SCAN+rVV10": [7.7, 8.5, 9.0], "optB88-vdW": [8.4, 9.1, 9.5], "RPBE": [5.6, 6.8, 7.6], "range": [2.8, 2.3, 1.9], "range_without_RPBE": [0.7, 0.6, 0.5]}}}, "in_rev-vdW-DF2": {"apart": {"CHC(O)O*": "C to 2 Ir; O to 2 Ir", "O*": "O to 2 Ir", "CC(O)O*": "C to 4 Ir; O to 1 Ir", "OH*": "O to 2 Ir"}, "along_the_path": {"before": {"eV_against_the_top_on_the_structures_mesh": -0.77, "parting_C1–H2_Å": 1.1, "forming_H2–O6_Å": 2.28, "bonded": "C to 2 Ir; O to 2 Ir (×2)"}, "top": {"eV_against_the_top_on_the_structures_mesh": 0.0, "parting_C1–H2_Å": 1.38, "forming_H2–O6_Å": 1.26, "bonded": "C to 2 Ir; O to 2 Ir (×2)"}, "after": {"eV_against_the_top_on_the_structures_mesh": -0.54, "parting_C1–H2_Å": 2.37, "forming_H2–O6_Å": 0.98, "bonded": "C to 2 Ir; O to 2 Ir (×2)"}}, "at_the_top": {"bonds_to_the_slab_Å": {"C1–Ir(s)": [2.0, 2.0], "O4–Ir(s)": [2.11, 2.11], "O6–Ir(s)": [2.02, 2.02]}, "own_bonds_Å": {"C1–H2": 1.38, "C1–C3": 1.47, "C3–O4": 1.46, "C3–O5": 1.19}, "bader_charge_e": -1.37, "bader_charges_e": {"C1": -0.42, "H2": 0.41, "C3": 1.4, "O4": -0.88, "O5": -1.06, "O6": -0.82}, "work_function_eV": {"clean": 5.81, "with_it": 6.28}, "d_band_centre_of_the_bonded_atoms_when_clean_eV": -2.02, "largest_move_of_a_slab_atom_Å": 0.1, "wavenumbers_cm-1": "1514i 57 179 278 307 332 373 412 464 508 580 624 718 719 1016 1096 1295 1760", "structure_Å": "C1 0.00 0.00 1.44; H2 0.00 -1.34 1.77; C3 0.00 1.16 2.35; O4 0.00 2.42 1.60; O5 0.00 1.21 3.54; O6 0.00 -2.57 1.50; Ir(s) -1.44 -0.08 0.05; Ir(s) 1.44 -0.08 0.05; Ir(s) -1.43 2.63 0.07; Ir(s) 1.43 2.63 0.07; Ir(s) -1.42 -2.83 0.09; Ir(s) 1.42 -2.83 0.09"}}, "run_times": ["a search for a fragment's poses with the learned potential PET-MAD (85 atoms): 479 s on 16 vCPUs (AMD EPYC).", "a search for a step's saddles with the learned potential PET-MAD (86 atoms): 790 s on 16 vCPUs (Intel Xeon).", "rev-vdW-DF2 search for a saddle and its ends in our DFT code, with the learned potential PET-MAD choosing the steps (86 atoms): 2,397 s on 16 vCPUs (Intel Xeon).", "rev-vdW-DF2 relaxation of a slab in our DFT code (80 atoms): 58 s on 16 vCPUs (Intel Xeon).", "rev-vdW-DF2 single point on a slab in our DFT code, with a search for lower electronic states, 3 runs (80 to 86 atoms): 29 to 743 s each on 16 vCPUs (AMD EPYC).", "r²SCAN+rVV10 single point on a slab in our DFT code, with a search for lower electronic states, 2 runs (80 to 86 atoms): 193 to 421 s each on 16 vCPUs (AMD EPYC).", "optB88-vdW single point on a slab in our DFT code, with a search for lower electronic states, 2 runs (80 to 86 atoms): 49 to 92 s each on 16 vCPUs (AMD EPYC).", "RPBE single point on a slab in our DFT code, with a search for lower electronic states, 2 runs (80 to 86 atoms): 56 to 65 s each on 16 vCPUs (AMD EPYC, Intel Xeon).", "searches for saddles and their ends with a learned potential, and not DFT (86 atoms): 15 s on one shared H100.", "rev-vdW-DF2 force constants of an adsorbate by finite differences in our DFT code (86 atoms): 977 s on 16 vCPUs (AMD EPYC)."]}